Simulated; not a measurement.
{"formula": "Ba2Y3Sn4", "space_group": "P2_1/c", "property": "Mössbauer parameters", "of": {"nucleus": "119Sn"}, "method": {"name": "r²SCAN", "program": "dft", "known_error": "In our tests its isomer shifts missed 27 measured ones by 0.12 mm/s on average, and its splittings were typically a quarter off, and too large for tin(II)."}, "notes": ["The parameters are for atoms at rest. Velocities are for the γ ray of 23.87 keV. The splitting has the sign of eQVzz, for the excited level's tabulated quadrupole moment Q of −132 mb (Stone, IAEA, INDC(NDS)-0833, 2021). A site's number counts its element's sites in the structure's order.", "The hyperfine field rests on the calculated magnetic order, leaves out its orbital and dipolar parts, and isn't given as a value. At Sb in Pd₂MnSb it was 15% too large (Phys. Rev. C 13, OSTI 7362589).", "The isomer shift is against CaSnO₃ or SnO₂, from the density at the nucleus by a straight line that is fitted to the measured shifts of 27 sites. How well it ranks similar crystals hasn't been tested.", "Spin–orbit coupling is left out, which can move the gradients at and beside Sn. In our tests it moved some heavy elements' by next to nothing, and Bi's in Bi₂Se₃ by over half.", "The gradients are those of the magnetic state, whose order, uneven filling of the orbitals or slight distortion can give a site a gradient or an asymmetry that the structure's symmetry forbids."], "caution": "The crystal's structure or ground state is in some doubt; see the notes after the results.", "values": {"sites": {"Sn1": {"isomer_shift_mm_per_s": 1.88, "quadrupole_splitting_mm_per_s": -1.46, "Vzz_1e21_V_per_m2": 17.4, "asymmetry": 0.25, "Vzz_axis": "towards a neighbouring Sn", "contact_hyperfine_field_T": null}, "Sn2": {"isomer_shift_mm_per_s": 1.89, "quadrupole_splitting_mm_per_s": -1.68, "Vzz_1e21_V_per_m2": 20.2, "asymmetry": 0.17, "Vzz_axis": "towards a neighbouring Sn", "contact_hyperfine_field_T": null}}, "mean_isomer_shift_mm_per_s": 1.88}, "structure": {"cell": {"a": 8.553, "b": 8.701, "c": 8.298, "beta": 107.55}, "sites": [["Ba", "4e", 0.3117, 0.1735, 0.4359], ["Y", "2a", 0, 0, 0], ["Y", "4e", 0.2496, 0.6676, 0.2461], ["Sn", "4e", 0.0043, 0.6268, 0.8668], ["Sn", "4e", 0.4122, 0.5414, 0.6253]], "relaxed_in": "r²SCAN", "starting_structure": "a guess, made by putting other elements into another crystal's structure, and relaxing or resizing it with learned potentials"}, "ground_state": {"method": "r²SCAN", "program": "dft", "energy_above_hull_meV_per_atom": 3, "magnetic_order": "ferromagnetic", "kind_of_order_is_decided_in_this_method": false}, "notes_on_the_results": {"notes": ["At Sn1 the calculation gives a contact hyperfine field of +0.9 T, counted as positive along the crystal's net spin moment.", "At Sn2 the calculation gives a contact hyperfine field of −0.7 T, counted as positive along the crystal's net spin moment.", "By Löwdin's projections, Sn1's valence shell holds 1.37 s and 3.18 p electrons, of which the p orbital along the axis of Vzz holds 0.89 electrons, and the two across it 1.15 each on average; Sn2's valence shell holds 1.37 s and 3.18 p electrons, of which the p orbital along the axis of Vzz holds 0.86 electrons, and the two across it 1.16 each on average. These counts move charge from anions to cations, so they compare only between sites with like neighbours, and to about 0.03 electron. In our tests such counts followed large changes of a gradient, but not always those of about 10%. In a few test crystals an s electron was worth about +3.6 mm/s of shift, and a p electron −0.4.", "The remaining notes are on the crystal's structure and ground state.", "The magnetic order is undecided, since the lowest states are too close to rank with confidence. DFT often gives a metal weak moments that the real one lacks, so this one's may not be real."]}, "run_times": {"this_property": ["r²SCAN single point with electric field gradients, 2 runs (18 atoms, spin-polarised): 96 s (144 k-points) and 3.2 min (320 k-points) on 16 vCPUs (AMD EPYC).", "r²SCAN single point (18 atoms, 180 k-points, spin-polarised): 2.6 min on 16 vCPUs (AMD EPYC).", "Together these used 2.0 vCPU-hours."]}}